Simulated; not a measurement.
{"formula": "BaCuScTeSe2", "space_group": "Cmcm", "property": "Bader charges", "method": {"name": "r²SCAN+rVV10, with Bader's analysis of the density", "program": "our DFT code", "known_error": "In our tests on over 100 crystals, our DFT code's and VASP's mean charges of an element differed by 0.01 e in the median, and by about 0.3 e at most, in perchlorates, where our DFT code's match a calculation with all the electrons."}, "notes": ["A Bader charge is not an oxidation state: in a salt it's usually smaller, and in an alloy it also counts how the atoms share the space.", "Our own script averages the atoms' charges, and gives any maximum of the density on a bond between two like atoms of a non-metal or metalloid to those atoms.", "The values leave out spin–orbit coupling.", "The remaining notes are on the crystal's structure and ground state.", "r²SCAN+rVV10 puts Cu's and Ag's filled d levels too high, so such a compound's gap is typically 0.6 to 1.1 eV too narrow, and can close."], "values": {"mean_charges_e": {"Ba": 1.43, "Cu": 0.22, "Sc": 1.77, "Te": -1.01, "Se": -1.2}, "mean_basin_volumes_Å3": {"Ba": 27.0, "Cu": 14.3, "Sc": 11.3, "Te": 36.3, "Se": 33.8}}, "structure": {"cell": {"a": 4.112, "b": 14.274, "c": 10.663}, "sites": [["Ba", "4c", 0, 0.2315, 0.25], ["Cu", "4c", 0, 0.5319, 0.25], ["Sc", "4a", 0, 0, 0], ["Te", "4c", 0, 0.9221, 0.25], ["Se", "8f", 0, 0.3766, 0.5576]], "relaxed_in": "r²SCAN+rVV10", "starting_structure": "a calculated one from the Open Quantum Materials Database"}, "ground_state": {"method": "r²SCAN+rVV10", "program": "our DFT code", "energy_above_hull_meV_per_atom": 40, "magnetic_order": "none"}, "run_times": {"this_property": ["Our DFT code, r²SCAN+rVV10 single point with Bader charges (12 atoms, 144 k-points): 43 s on 4 vCPUs (AMD EPYC)."]}}